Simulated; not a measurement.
{"material": "amorphous As₂₅Se₂₉Te₂₇S₁₉", "family": "selector and phase-change alloys", "design": {"base": "As", "second": "Se", "second_percent": 29, "third": "Te", "third_percent": 27, "fourth": "S", "fourth_percent": 19}, "nominal_atomic_percent": {"As": 25.0, "S": 19.0, "Se": 29.0, "Te": 27.0}, "method": "One cell of this glass, which learned potentials quenched from the melt and DFT then relaxed. One cell's values scatter about the glass's. The melts were cooled under a load, which was chosen to bring six trial glasses near their measured densities. So fast a quench leaves more disorder than a real glass has, and the composition may really crystallise or unmix. VASP then calculated the cells in r²SCAN+rVV10 at one k-point, without spin. A cell counts as relaxed if no force is over 0.15 eV/Å. A learned potential proposes how the ions follow a strain or a field, and directions in which it slides are pinned. That can leave one cell's modulus a fifth too high. The moduli are Voigt's averages, an upper bound. Neighbours are counted within 0.4 Å of the sum of their covalent radii but not across four-membered rings, and their means are over the atoms. The mean bond length averages each kind of bond's median. The formation energy is from the elements' crystals and molecules, whose runs had their own cutoff and k-meshes, with no correction. The electrons' responses are plain r²SCAN's. The spectrum is of independent electrons on a finer mesh, with the empty bands raised by HSE06's shift. Tauc's line is fitted where α is 100,000 to 400,000 per cm. The index is at 1550 nm, from that spectrum alone. The index leaves out the defects' absorption, below the Tauc gap or under 0.25 eV in r²SCAN. A nearly gapless cell's index can be a fifth from the others'.", "check_against_measurements": {"summary": "Against measurements on chalcogenide films and glasses, this method's mean error, and its root-mean-square error in a change, were: density 3% low and 4% (32 cases, and 1 with no value); Young's modulus 14% low and 20% (32 cases); index 7% high and 11% (18 cases); dielectric constant κ 4% high and 24% (8 cases, and 2 with no value); Tauc gap 22% low and 29% (27 cases). Over amorphous materials of all sorts, they were 1% high and 2% for 50 bond lengths, and 1% high and 13% for 53 coordination numbers. Between like materials the Tauc gap did no better than predicting no change. There were too few cases to judge dielectric constant κ. No formation energy or thermal conductivity was compared.", "properties": {"density": {"bar": "met", "least_change_taken_as_resolved": "10%"}, "Young's modulus": {"bar": "missed, with an error in a change of 20%, against a bar of 13% and 44% for predicting no change", "least_change_taken_as_resolved": "22%"}, "refractive index": {"bar": "missed, with an error in a change of 11%, against a bar of 3.5% and 22% for predicting no change", "least_change_taken_as_resolved": "13%"}, "mean bond length": {"bar": "missed, with an error in a change of 2.7% among films, against a bar of 2% and 22% for predicting no change", "least_change_taken_as_resolved": "4%"}, "mean coordination number": {"bar": "missed, with an error in a change of 13% (15% among films), against a bar of 10% and 69% for predicting no change", "least_change_taken_as_resolved": "17%"}}, "failed": {"Tauc gap, between like materials": "an error in a change of 29%, against a bar of 9% and 24% for predicting no change"}}, "atoms_in_the_cell": {"As": 26, "S": 20, "Se": 30, "Te": 28}, "density_g_per_cm3": 4.55, "youngs_modulus_gpa": 17.358, "mean_coordination": 2.327, "mean_bond_length_angstrom": 2.485, "formation_energy_ev_per_atom": 0.018, "refractive_index": 3.372, "tauc_gap_ev": 0.941, "bulk_modulus_gpa": 14.321, "shear_modulus_gpa": 6.686, "electronic_dielectric_constant": 10.715, "hse06_gap_between_levels_at_gamma_ev": 1.15, "failures": [], "structure_from_the_learned_potential": {"cubic_cell_side_angstrom": 14.6, "positions_angstrom": {"As": [[12.016, 2.757, 13.349], [6.488, 8.374, 12.024], [0.837, 12.758, 0.477], [4.188, 8.62, 6.564], [1.286, 4.498, 5.729], [0.776, 1.98, 9.742], [4.762, 1.032, 8.009], [0.008, 0.089, 3.353], [7.596, 3.836, 13.836], [10.333, 6.656, 3.474], [14.518, 10.663, 9.214], [5.463, 1.594, 1.042], [5.745, 13.221, 2.786], [3.129, 9.521, 9.713], [9.252, 14.549, 3.032], [13.995, 6.491, 4.156], [1.335, 10.234, 12.705], [3.052, 12.892, 5.794], [1.95, 1.593, 1.195], [10.777, 4.229, 1.86], [13.44, 4.03, 8.197], [4.124, 4.247, 13.963], [10.608, 6.869, 10.084], [13.125, 8.214, 11.543], [7.483, 8.066, 8.842], [7.765, 6.948, 1.446]], "S": [[10.81, 2.279, 0.68], [14.323, 1.07, 1.295], [2.85, 1.692, 6.928], [10.97, 4.965, 5.36], [9.485, 8.293, 1.92], [0.549, 12.553, 2.728], [7.63, 6.854, 10.783], [12.931, 4.789, 1.323], [6.643, 14.203, 0.937], [0.976, 4.98, 3.525], [0.984, 8.695, 9.512], [3.475, 6.988, 0.521], [6.001, 5.405, 13.547], [7.086, 3.154, 1.374], [12.622, 4.933, 13.911], [10.854, 8.104, 5.201], [10.957, 7.857, 12.092], [8.101, 9.191, 13.466], [12.804, 7.157, 9.528], [13.125, 2.154, 9.466]], "Se": [[4.397, 12.389, 7.751], [0.206, 8.635, 3.296], [11.126, 13.937, 4.408], [10.01, 10.094, 4.904], [11.631, 3.341, 4.027], [9.087, 5.665, 14.383], [1.512, 11.066, 5.803], [4.164, 7.522, 8.773], [2.016, 12.254, 11.47], [3.362, 9.084, 12.093], [13.086, 10.03, 7.338], [5.011, 1.979, 13.305], [2.831, 14.119, 0.333], [12.982, 10.03, 14.39], [2.165, 10.751, 0.3], [12.808, 10.562, 10.915], [8.687, 12.629, 11.9], [6.037, 7.614, 5.423], [14.13, 2.883, 6.188], [7.672, 13.245, 4.318], [2.166, 1.209, 3.575], [3.864, 0.444, 10.15], [8.106, 5.773, 3.557], [9.835, 8.643, 8.634], [4.299, 4.595, 6.403], [3.266, 5.037, 11.874], [0.312, 6.632, 6.379], [10.498, 3.895, 11.903], [1.629, 14.428, 7.032], [1.056, 4.339, 9.23]], "Te": [[11.596, 12.568, 14.212], [9.342, 12.184, 8.437], [11.635, 13.69, 8.492], [6.107, 10.645, 2.126], [11.739, 11.433, 3.429], [5.872, 10.639, 6.602], [9.717, 11.667, 1.4], [6.796, 4.588, 7.338], [3.674, 9.849, 3.233], [4.769, 3.914, 4.019], [7.197, 11.392, 13.793], [6.554, 10.217, 10.104], [6.033, 1.475, 4.589], [13.776, 12.273, 6.398], [14.519, 13.742, 11.577], [8.756, 2.323, 4.373], [0.842, 5.107, 12.648], [10.248, 1.061, 6.697], [7.75, 14.501, 8.772], [9.593, 14.579, 13.323], [0.798, 1.686, 12.383], [5.628, 3.128, 9.365], [12.591, 8.756, 1.887], [6.15, 13.876, 11.007], [9.447, 1.9, 10.567], [1.132, 6.938, 0.243], [4.52, 7.248, 3.165], [9.862, 3.433, 8.241]]}}, "structure_relaxed_by_dft": {"cubic_cell_side_angstrom": 14.603, "positions_angstrom": {"As": [[11.778, 2.41, 13.398], [6.322, 8.277, 12.304], [0.756, 13.05, 0.458], [4.137, 8.747, 6.525], [1.415, 3.942, 5.564], [0.669, 2.03, 9.854], [5.225, 1.612, 8.666], [14.253, 0.263, 3.277], [7.229, 4.27, 13.753], [10.518, 6.744, 3.383], [14.312, 10.89, 8.853], [5.726, 1.786, 1.058], [5.619, 13.223, 2.547], [2.753, 9.521, 9.577], [9.146, 14.5, 3.033], [13.998, 6.155, 4.308], [1.081, 10.559, 12.539], [3.527, 13.279, 6.135], [2.19, 1.587, 1.638], [10.811, 3.99, 1.88], [13.528, 4.126, 8.148], [3.772, 4.282, 14.16], [10.397, 6.75, 10.053], [13.05, 8.255, 11.002], [7.116, 7.964, 8.958], [7.881, 7.329, 1.486]], "S": [[11.152, 1.908, 0.905], [14.571, 1.357, 1.262], [3.327, 1.886, 7.363], [10.94, 4.835, 5.484], [9.926, 8.261, 1.739], [0.046, 12.725, 2.61], [7.306, 6.752, 10.928], [12.849, 4.703, 1.147], [6.634, 14.274, 0.808], [0.789, 4.535, 3.468], [0.649, 8.818, 8.909], [3.065, 7.497, 0.43], [5.583, 5.506, 0.122], [7.701, 2.828, 0.883], [12.418, 4.641, 13.767], [10.766, 8.238, 5.175], [11.037, 7.822, 11.959], [8.163, 9.062, 13.475], [12.493, 7.066, 9.153], [13.029, 2.436, 9.688]], "Se": [[4.613, 12.346, 8.067], [0.391, 8.26, 3.534], [11.005, 13.85, 4.508], [9.586, 10.016, 4.778], [11.701, 3.32, 4.089], [8.863, 5.934, 14.31], [1.803, 11.639, 5.72], [3.866, 7.551, 8.702], [2.174, 12.393, 11.37], [2.76, 8.897, 11.948], [13.113, 10.812, 6.727], [4.836, 2.225, 13.403], [2.941, 14.075, 0.735], [13.881, 8.104, 14.287], [1.755, 10.858, 0.26], [12.431, 10.52, 10.319], [9.078, 12.084, 11.23], [5.972, 7.678, 5.372], [14.194, 2.547, 6.418], [7.574, 13.065, 4.133], [1.895, 1.032, 4.004], [4.285, 0.418, 10.473], [8.216, 5.992, 3.505], [9.479, 8.383, 8.551], [4.491, 4.655, 6.484], [3.309, 5.324, 12.013], [0.615, 6.142, 6.394], [9.953, 3.514, 12.265], [2.164, 0.024, 7.613], [1.081, 4.412, 9.328]], "Te": [[11.793, 11.883, 14.039], [9.807, 12.38, 8.479], [11.82, 14.245, 8.697], [5.596, 10.795, 1.538], [11.409, 11.49, 3.584], [5.996, 10.589, 6.821], [9.566, 11.73, 1.126], [7.02, 4.616, 7.417], [3.555, 9.999, 3.331], [4.821, 3.873, 4.104], [7.592, 11.409, 13.629], [6.351, 10.107, 10.356], [6.015, 1.431, 4.686], [14.269, 13.035, 6.269], [0.043, 13.832, 11.491], [8.66, 2.294, 4.348], [0.798, 5.196, 12.391], [10.269, 1.254, 6.787], [7.761, 14.423, 8.395], [10.703, 13.776, 12.353], [0.789, 1.742, 12.46], [5.71, 3.983, 9.719], [13.046, 8.824, 2.039], [6.563, 13.746, 10.962], [8.919, 1.734, 10.618], [1.053, 6.416, 0.507], [4.468, 7.413, 3.226], [9.952, 3.426, 8.504]]}}, "run_times": ["melt and quench on a learned NEP in LAMMPS, and an anneal on PET-MAD-S 1.6, 6 runs (96 to 104 atoms): 1,014 to 1,137 s each on 4 vCPUs (AMD EPYC).", "r²SCAN+rVV10 relaxation in VASP, 6 runs (96 to 104 atoms): 887 to 3,538 s each on 16 vCPUs (AMD EPYC, Intel Xeon).", "r²SCAN response to a field in VASP, with no result, 3 runs: 60 to 238 s each on 16 vCPUs (AMD EPYC, Intel Xeon).", "r²SCAN+rVV10 elastic constants in VASP, 6 runs (96 to 104 atoms): 1,110 to 2,147 s each on 16 vCPUs (AMD EPYC, Intel Xeon).", "HSE06 levels in VASP, 4 runs (96 to 104 atoms): 180 to 268 s each on 16 vCPUs (AMD EPYC).", "r²SCAN optical spectrum in VASP, 4 runs (96 to 104 atoms): 564 to 971 s each on 16 vCPUs (AMD EPYC).", "r²SCAN response to a field in VASP (104 atoms): 1,987 s on 16 vCPUs (AMD EPYC).", "r²SCAN+rVV10 force constants in VASP (104 atoms): 831 s on 16 vCPUs (Intel Xeon)."]}